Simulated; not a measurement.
{"formula": "Sc4AgAuGa2", "space_group": "R-3m", "property": "orbital make-up of the electronic states", "method": {"name": "r²SCAN, with Löwdin's projections of the states", "program": "our DFT code", "known_error": "In our tests on 61 crystals, our DFT code and VASP agreed within 0.05 eV on a centre and 1 point on a share nine times in ten, but another choice of orbitals often changes a share by 10 to 60% of itself, and typically moves a centre by 0.1 eV, or by 0.3 for an early metal's d and 0.7 for a metal's p."}, "notes": ["Our DFT code projects the states on free atoms' orbitals, made orthogonal by Löwdin's method, and our own script averages over energy, so counts and shares are approximate.", "A shell's centre is the mean energy of the middle 80% of its filled states, over all its element's atoms, and its marks are the means around their 10% and 90% points. Its count includes its share of the bonds, so a formally empty shell has one too.", "Energies are from the Fermi level, and states are counted down to −12 eV, or −17 for Sc 3d, Ga 4s and Ga 4p. A shell may have gaps between its marks, so its centre is a mean and needn't be a level. Weight in a distant band can pull a mark far out, and the centre too.", "Densities of states are of both spins, and are converged to about 5%, except beside narrow peaks and in dips. Those at the Fermi level are averaged over about 0.1 eV, so beside a steep edge they take in its tail.", "The rest of the states lies in shells that aren't named, such as most elements' outer s, or in no orbital, as between the atoms. Most metals' empty p shells aren't projected on, so their neighbours' counts and shares take in part of that weight.", "The d shell of Sc is wide enough to take in part of the neighbours' states, so its weight in the filled states and at the Fermi level can be too high.", "These states are calculated without spin–orbit coupling, which would split Au 5d."], "structure": {"cell": {"a": 4.782, "c": 23.433}, "sites": [["Sc", "6c", 0, 0, 0.1266], ["Sc", "6c", 0, 0, 0.3769], ["Ag", "3a", 0, 0, 0], ["Au", "3b", 0, 0, 0.5], ["Ga", "6c", 0, 0, 0.2535]], "relaxed_in": "r²SCAN", "starting_structure": "a calculated one from the Alexandria database"}, "values": {"filled_shells": {"Sc 3d": {"electrons_per_atom": 1.8, "centre_eV": -2.08, "lower_mark_eV": -5.7, "upper_mark_eV": -0.3}, "Ag 4d": {"electrons_per_atom": 9.7, "centre_eV": -5.38, "lower_mark_eV": -5.7, "upper_mark_eV": -4.7}, "Au 5d": {"electrons_per_atom": 9.6, "centre_eV": -5.33, "lower_mark_eV": -5.6, "upper_mark_eV": -4.5}, "Ga 4s": {"electrons_per_atom": 1.3, "centre_eV": -6.54, "lower_mark_eV": -7.9, "upper_mark_eV": -3.4}, "Ga 4p": {"electrons_per_atom": 2.9, "centre_eV": -2.25, "lower_mark_eV": -5.3, "upper_mark_eV": -0.6}}, "states_at_the_fermi_level_per_eV_per_atom": 0.53, "mean_states_per_eV_per_atom_in_ranges_from_the_fermi_level": {"−1.5 to 0 eV": 0.56, "−0.3 to 0 eV": 0.46, "0 to 0.3 eV": 0.79, "0 to 1.5 eV": 1.0}, "shares_at_the_fermi_level_percent": {"Sc 3d": 76, "Ga 4p": 7, "Au 5d": 2, "Ag 4d": 2, "Ga 4s": 1, "the rest": 11}, "states_at_the_fermi_level_per_eV_per_atom_of_its_element": {"Sc 3d": 0.81, "Ag 4d": 0.086, "Au 5d": 0.096, "Ga 4s": 0.013, "Ga 4p": 0.16}}, "ground_state": {"method": "r²SCAN", "program": "our DFT code", "energy_above_hull_meV_per_atom": 16, "magnetic_order": "none"}, "notes_on_the_results": {"notes": ["Within 1.5 eV of the Fermi level the density of states, per eV and atom and averaged over about 0.1 eV, is highest (1.54) at the upper end of that range. Within 1.5 eV of the Fermi level it is lowest (0.38) at +0.55 eV."]}, "run_times": {"this_property": ["Our DFT code, r²SCAN single point with density of states (8 atoms, 9×9×9 k-mesh, 16×16×16 k-mesh for the density of states): 28 s on 16 vCPUs (AMD EPYC)."]}}